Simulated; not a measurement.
{"molecule": "WO2(OiPr)2", "what": "The cross section and rate for the ionisation of diisopropoxodioxotungsten by electrons, with its polarisability, in the gas", "formula": "C6H14O4W", "ligands": {"OiPr": "isopropoxo"}, "about": "Each species is calculated as one molecule in vacuum, in its lowest form found. Molecules are chosen to fill series, and some have never been made.", "series": ["The ions of WO2X2, in the gas"], "method": {"structure": "The lowest form found of the neutral, a singlet, from starts that the learned potential OrbMol-v2 proposed. It was relaxed in ωB97X-D3(BJ), in PySCF.", "cross_section": "The binary-encounter-Bethe (BEB) model of Kim and Rudd (Phys. Rev. A 50, 3954), a formula with no fitted constant, on the binding and kinetic energies of Hartree–Fock orbitals from PySCF 2.15.1. Those are in def2-TZVP. The level with the largest share (85%) of the orbital that ωB97X-D3(BJ)'s ion lacks is moved to ωB97M-V's vertical ionisation energy, as is any that lies above that, and the others keep Hartree–Fock's energies, which are often too deep. The rates depend strongly on those levels, so they're rougher than the peak. It's the total over all the ions that a collision gives, but leaves out excitation followed by autoionisation. Orbitals of like energies are listed together. Atoms beyond Ne have that basis uncontracted, and SBKJC core potentials, after Huo and Kim (Chem. Phys. Lett. 319, 576). Ionisation from those cores is left out.", "on_G₀W₀'s_levels": "The same sum, on ωB97X-D3(BJ)'s orbitals in that basis, with their binding energies from PySCF's G₀W₀ (density-fitted, by analytic continuation), and with no level moved. Each estimates a band of the photoelectron spectrum, without spin–orbit coupling, though beyond about 20 eV a real band often breaks up into satellites. Levels that DFT puts deeper than 40 eV only keep DFT's energies, and are marked so. A level's make-up is Löwdin's, in the free atoms' orbitals.", "dipole_and_polarisability": "ωB97M-V without its VV10 term, in PySCF, with all electrons in x2c-TZVPPall and diffuse functions. The polarisability is the electronic part alone, from the dipole in small static fields."}, "checks_against_measurements": ["On 1 measured peak cross section of a transition metal's compound, BEB on Hartree–Fock's levels is off by 0.30 Å² (2.0%), but that is too few to judge. BEB on G₀W₀'s levels is off by 9.7%.", "The rates, and the cross sections away from the peak, aren't checked.", "On 23 measured first photoelectron bands of transition metals' compounds (mostly closed shells), G₀W₀ is off by a mean of 0.25 eV (2.6%) and at most 0.7 eV, which passes the limit of 5% that was set beforehand. Their deeper levels aren't checked.", "On 16 measured polarisabilities (of hydrides, halides, three metallocenes and OsO4), ωB97M-V is off by a mean of 0.31 Å³ (3.6%), which passes the limit of 6% that was set beforehand, as do its trends. It had no case like this one, so this counts as unchecked."], "doubts": ["Some of these results are doubtful; see the notes after them."], "vertical_ionisation_energy_eV": {"ωB97M-V": 10.34, "PBE0-D3(BJ)": 10.05, "r²SCAN-D4": 9.66, "B2GP-PLYP-D3(BJ)": 10.59}, "Hartree–Fock_orbitals_[binding_eV,kinetic_eV,electrons]": [[12.3, 57.3, 4, "moved to the ionisation energy"], [12.7, 51.5, 4], [13.0, 46.6, 2], [13.3, 52.0, 2], [13.9, 46.8, 2], [14.1, 37.7, 4], [14.6, 37.6, 4], [15.0, 38.2, 2], [15.1, 31.8, 4], [15.5, 43.1, 4], [15.9, 46.0, 4], [17.2, 41.2, 4], [17.7, 40.7, 4], [18.6, 35.8, 4], [22.4, 41.3, 4], [25.9, 35.2, 4], [28.7, 41.2, 4], [33.5, 81.0, 4], [36.9, 70.7, 4], [57.4, 49.7, 6], [97.6, 36.8, 2], [306.3, 435.9, 12], [559.8, 794.5, 8]], "BEB_cross_section_Å²": {"12 eV": 0.28, "15 eV": 1.43, "20 eV": 6.09, "30 eV": 14.0, "50 eV": 21.4, "70 eV": 23.7, "100 eV": 23.9, "200 eV": 19.9, "500 eV": 12.1, "1000 eV": 7.46}, "its_peak": {"eV": 86, "Å²": 24.1}, "BEB_rate_coefficient_for_Maxwellian_electrons_m³_per_s": {"kT = 2 eV": {"value": 2.5e-16, "with_the_methods'_highest_and_lowest_ionisation_energies": [2.3e-16, 3.2e-16]}, "kT = 3 eV": {"value": 2.6e-15, "with_the_methods'_highest_and_lowest_ionisation_energies": [2.5e-15, 3e-15]}, "kT = 5 eV": {"value": 2.1e-14, "with_the_methods'_highest_and_lowest_ionisation_energies": [2.1e-14, 2.3e-14]}, "kT = 10 eV": {"value": 1.3e-13, "with_the_methods'_highest_and_lowest_ionisation_energies": [1.3e-13, 1.4e-13]}}, "on_G₀W₀'s_levels": {"G₀W₀_levels_[binding_eV,kinetic_eV,electrons,make-up]": [[10.7, 62.0, 4, "83% O 2p"], [11.1, 56.9, 4, "65% O 2p, 20% C 2p"], [11.5, 55.2, 2, "63% O 2p, 20% C 2p"], [11.8, 54.5, 2, "75% O 2p"], [12.6, 44.5, 2, "38% C 2p, 30% O 2p"], [13.1, 36.6, 4, "50% C 2p, 29% H 1s"], [13.3, 38.5, 2, "38% C 2p, 33% H 1s"], [13.4, 42.2, 2, "32% O 2p, 31% C 2p"], [13.8, 39.7, 6, "37% C 2p, 26% O 2p"], [13.9, 40.5, 2, "36% O 2p, 30% C 2p"], [14.2, 39.7, 4, "40% C 2p, 24% O 2p"], [14.3, 41.5, 2, "32% O 2p, 31% C 2p"], [15.4, 38.4, 4, "45% C 2p, 32% O 2p"], [16.1, 37.9, 4, "52% C 2p, 20% O 2p"], [16.9, 36.0, 4, "45% C 2p, 27% O 2p"], [20.0, 42.8, 4, "25% C 2s, 24% H 1s"], [22.9, 36.1, 4, "48% C 2s, 32% H 1s"], [24.9, 43.1, 4, "52% C 2s, 21% H 1s"], [27.7, 82.4, 4, "82% O 2s"], [31.0, 70.3, 4, "64% O 2s"], [51.2, 49.6, 6, "95% W 5p", "DFT's"], [86.8, 37.2, 2, "96% W 5s", "DFT's"], [280.3, 435.5, 12, "99% C 1s", "DFT's"], [523.3, 793.8, 8, "100% O 1s", "DFT's"]], "BEB_cross_section_Å²": {"12 eV": 0.364, "15 eV": 2.61, "20 eV": 8.54, "30 eV": 17.5, "50 eV": 25.5, "70 eV": 27.7, "100 eV": 27.6, "200 eV": 22.7, "500 eV": 13.7, "1000 eV": 8.37}, "its_peak": {"eV": 82, "Å²": 28.0}, "BEB_rate_coefficient_for_Maxwellian_electrons_m³_per_s": {"kT = 2 eV": 3.7e-16, "kT = 3 eV": 3.8e-15, "kT = 5 eV": 2.9e-14, "kT = 10 eV": 1.7e-13}, "agreement": "Its first level, at 10.58 eV, is 2% above ωB97M-V's vertical ionisation energy. Its peak is 16% above that on Hartree–Fock's levels, and its rate at kT = 3 eV is 47% above theirs."}, "in_ωB97M-V": {"dipole_moment_D": 2.7, "mean_polarisability_Å³": 18.9}, "atoms_in_ωB97X-D3(BJ)_Å": "W 0.000 0.000 0.000; O 1.177 0.038 1.238; O -0.159 1.589 -0.609; C 0.249 -0.306 -3.605; C 1.195 -0.986 -2.628; C 2.495 -0.222 -2.418; O 0.533 -1.155 -1.361; H -0.002 0.707 -3.252; H -0.680 -0.885 -3.711; H 0.721 -0.221 -4.597; H 1.418 -2.010 -2.971; H 2.285 0.804 -2.074; H 3.059 -0.158 -3.361; H 3.124 -0.724 -1.668; C -1.581 -1.411 2.963; C -2.268 -0.481 1.976; C -2.265 0.975 2.421; O -1.627 -0.588 0.692; H -2.092 -1.380 3.937; H -1.598 -2.448 2.594; H -0.532 -1.106 3.110; H -3.306 -0.814 1.806; H -2.722 1.618 1.653; H -2.830 1.092 3.358; H -1.232 1.320 2.598", "notes_on_the_results": {"doubts": ["In the reference determinant of B2GP-PLYP-D3(BJ), WO2(OiPr)2⁺ at the neutral's structure is a mixture of spins (⟨S²⟩ is 0.91, against 0.75 for a pure doublet), which makes B2GP-PLYP-D3(BJ) less sure."]}, "run_times": ["ωB97X-D3(BJ) relaxations of a neutral species, with its vibrations, and its single points in four functionals and with spin–orbit coupling, and its ions at that structure, its Hartree–Fock orbitals and its dipole in small fields, in PySCF (25 atoms): 1,772 s on 16 vCPUs (AMD EPYC).", "ωB97X-D3(BJ) single points of a neutral and its cation, with the neutral's Hartree–Fock orbitals and G0W0 levels, in PySCF (25 atoms): 648 s on 16 vCPUs (AMD EPYC)."]}